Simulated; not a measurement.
{"formula": "SnGeSe3", "space_group": "P2_1/c", "property": "orbital make-up of the electronic states", "method": {"name": "r²SCAN+rVV10, with Löwdin's projections of the states", "program": "our DFT code", "known_error": "In our tests on 61 crystals, our DFT code and VASP agreed within 0.05 eV on a centre and 1 point on a share nine times in ten, but another choice of orbitals often changes a share by 10 to 60% of itself, and typically moves a centre by 0.1 eV, or by 0.3 for an early metal's d and 0.7 for a metal's p."}, "notes": ["Our DFT code projects the states on free atoms' orbitals, made orthogonal by Löwdin's method, and our own script averages over energy, so counts and shares are approximate.", "A shell's centre is the mean energy of the middle 80% of its filled states, over all its element's atoms, and its marks are the means around their 10% and 90% points. Its count includes its share of the bonds, so a formally empty shell has one too.", "Energies are from the valence-band top, and states are counted down to −17 eV. A shell may have gaps between its marks, so its centre is a mean and needn't be a level. Weight in a distant band can pull a mark far out, and the centre too.", "The shares of the highest filled and the lowest empty state are means over any states that are degenerate with them. Those within 0.3 eV can differ, since a flatter band nearby can outweigh that state.", "The rest of the states lies in shells that aren't named, such as most elements' outer s, or in no orbital, as between the atoms.", "These states are calculated without spin–orbit coupling, which would split Se 4p and Sn 5p."], "caution": "The crystal's structure or ground state is in some doubt; see the notes after the results.", "structure": {"cell": {"a": 7.493, "b": 10.452, "c": 7.269, "beta": 105.01}, "sites": [["Sn", "4e", 0.1272, 0.0906, 0.2505], ["Ge", "4e", 0.3201, 0.7041, 0.5055], ["Se", "4e", 0.0416, 0.683, 0.9378], ["Se", "4e", 0.2256, 0.495, 0.4031], ["Se", "4e", 0.4854, 0.2031, 0.674]], "relaxed_in": "r²SCAN+rVV10", "starting_structure": "a calculated one from the Open Quantum Materials Database"}, "values": {"filled_shells": {"Sn 5s": {"electrons_per_atom": 1.9, "centre_eV": -5.37, "lower_mark_eV": -8.2, "upper_mark_eV": -0.6}, "Sn 5p": {"electrons_per_atom": 1.7, "centre_eV": null, "lower_mark_eV": null, "upper_mark_eV": -0.9}, "Ge 4s": {"electrons_per_atom": 1.3, "centre_eV": -9.81, "lower_mark_eV": -14.6, "upper_mark_eV": -6.4}, "Ge 4p": {"electrons_per_atom": 2.2, "centre_eV": null, "lower_mark_eV": null, "upper_mark_eV": -2.4}, "Se 4p": {"electrons_per_atom": 4.4, "centre_eV": -2.66, "lower_mark_eV": -6.1, "upper_mark_eV": -0.8}}, "shares_within_0.3_eV_of_the_valence_band_top_percent": {"Se 4p": 70, "Sn 5s": 17, "Sn 5p": 9, "Ge 4p": 1, "the rest": 2}, "shares_within_0.3_eV_of_the_conduction_band_bottom_percent": {"Se 4p": 51, "Ge 4s": 27, "Sn 5p": 5, "Ge 4p": 5, "Sn 5s": 2, "the rest": 9}, "shares_of_the_highest_filled_state_percent": {"Se 4p": 65, "Sn 5s": 20, "Sn 5p": 13, "Ge 4p": 1, "the rest": 2}, "shares_of_the_lowest_empty_state_percent": {"Se 4p": 54, "Ge 4s": 30, "Ge 4p": 3, "Sn 5s": 3, "Sn 5p": 2, "the rest": 9}}, "ground_state": {"method": "r²SCAN+rVV10", "program": "our DFT code", "energy_above_hull_meV_per_atom": 7, "magnetic_order": "none"}, "notes_on_the_results": {"notes": ["Part of Sn 5p lies far down, among the s bands, which pull its lower mark down to −11.6 eV, and can pull its centre too, which comes out at −3.44 eV, so neither is given as a value.", "Part of Ge 4p lies far down, among the s bands, which pull its lower mark down to −13.3 eV, and can pull its centre too, which comes out at −5.83 eV, so neither is given as a value.", "The remaining notes are on the crystal's structure and ground state.", "At its size, the gap in r²SCAN+rVV10 is typically 20 to 40% too narrow, by our tests, and can be under half the real one."]}, "run_times": {"this_property": ["Our DFT code, r²SCAN+rVV10 single point with density of states (20 atoms, 48 k-points, 384-point k-mesh for the density of states): 64 s on 16 vCPUs (AMD EPYC)."]}}